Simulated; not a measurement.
{"formula": "Na2PdSnF8", "space_group": "P-1", "property": "relaxed structure and formation energy", "method": {"name": "r²SCAN", "program": "dft", "known_error": "On oxides and halides in our tests, it missed measured formation enthalpies by 0.07 eV per atom and volumes by 1% on average. Its competing phases and elements may have used any of our builds. Put on one zero, their energies agreed within 0.13 meV per atom in nine of ten, but about one magnetic run in fifty ended in another state."}, "notes": ["The values with spin–orbit coupling rest on a further run, with no atom moved. All the others leave it out.", "The hull is built from a list of measured and predicted phases of these elements, in the same method. Most of those were relaxed by a learned potential and then loosely by DFT, which in a few left the potential's cell as it was.", "In our tests the cohesive energies of 22 transition metals missed by 0.4 eV per atom on average, and a compound carries its elements' errors in proportion.", "A label such as F1 counts that element's sites, in the structure's order.", "The formation energy is relative to bcc Na, fcc Pd (ferromagnetic in r²SCAN, unlike the real metal; the moments lower that metal by about 10 meV per Pd atom), grey Sn and F₂ molecules.", "Our list of phases has no other structure of this formula, so none was compared.", "In our tests on compounds of Rh, Ir, Pd, Pt or Au with oxygen or a halogen, the gap in r²SCAN was typically 30 to 50% narrower than HSE06's, which may itself be too wide."], "structure": {"cell": {"a": 4.934, "b": 4.993, "c": 6.989, "alpha": 85.09, "beta": 86.94, "gamma": 85.91}, "sites": [["Na", "2i", 0.4743, 0.4857, 0.7554], ["Pd", "1a", 0, 0, 0], ["Sn", "1b", 0, 0, 0.5], ["F", "2i", 0.1353, 0.1607, 0.7341], ["F", "2i", 0.1603, 0.2721, 0.3235], ["F", "2i", 0.3028, 0.7285, 0.9962], ["F", "2i", 0.3311, 0.7601, 0.4867]], "relaxed_in": "r²SCAN", "before_relaxation": {"source": "a calculated one from the Alexandria database", "space_group": "P-1", "cell": {"a": 5.057, "b": 5.137, "c": 7.109, "alpha": 85.25, "beta": 86.58, "gamma": 85.35}, "sites": [["Na", "2i", 0.4772, 0.4851, 0.7564], ["Pd", "1a", 0, 0, 0], ["Sn", "1b", 0, 0, 0.5], ["F", "2i", 0.1372, 0.1552, 0.7348], ["F", "2i", 0.174, 0.257, 0.324], ["F", "2i", 0.2968, 0.7249, 0.9969], ["F", "2i", 0.3207, 0.7496, 0.49]]}}, "values": {"formation_energy_eV_per_atom": -2.5, "energy_above_hull_meV_per_atom": 57, "cohesive_energy_eV_per_atom": 3.88, "band_gap_eV": 1.69, "gap_is_direct": false, "least_direct_gap_eV": 1.75, "density_g_per_cm3": 4.11, "volume_Å3_per_atom": 14.25, "magnetic_order": "none", "formation_energy_with_spin_orbit_eV_per_atom": -2.499, "band_gap_with_spin_orbit_eV": 1.64, "least_direct_gap_with_spin_orbit_eV": 1.67, "dimensions_of_bonding": 3, "is_polar": false, "nearest_neighbours_Å": {"Sn–F": 1.94, "Pd–F": 1.95, "Na–F": 2.25}, "neighbours": {"Na": "6 F at 2.25 to 2.43 Å [NaF₆ octahedron, angles 78 to 103°]", "Pd": "4 F (2 at 1.95 and 2 at 2.06 Å) [PdF₄ square]", "Sn": "6 F (2 at 1.94, 2 at 1.96 and 2 at 2.05 Å) [SnF₆ octahedron]", "F1": "1 Sn at 2.05 Å, 1 Pd at 2.06 Å (Sn–F–Pd 117°) and 1 Na at 2.43 Å", "F2": "1 Sn at 1.94 Å and 1 Na at 2.26 Å", "F3": "1 Pd at 1.95 Å and 2 Na at 2.25 and 2.26 Å", "F4": "1 Sn at 1.96 Å and 2 Na at 2.30 and 2.34 Å"}, "shortest_distances_of_other_pairs_Å": {"Na–Na": 3.46, "Pd–Sn": 3.49, "Na–Pd": 3.74, "Na–Sn": 3.75}, "lowest_mixture_of_other_formulas": [{"formula": "Na2SnF6", "space_group": "P4_2/mnm", "share_of_atoms": 0.75, "formation_energy_eV_per_atom": -2.939, "structure_is_from": "the Materials Project"}, {"formula": "PdF2", "space_group": "Pa-3", "share_of_atoms": 0.25, "formation_energy_eV_per_atom": -1.412, "structure_is_from": "the Materials Project"}], "energy_above_that_mixture_meV_per_atom": 57}, "notes_on_the_results": {"notes": ["DFT reaches this structure both by itself and after a learned potential has taken the relaxation's first steps. No distortion of lower symmetry was looked for, except any that an order of spins or orbitals brings, so the crystal may be unstable against one.", "Through its 6 F, Na shares edges with 2 Na, and corners with 3 Pd and 4 Sn. Through its 4 F, Pd shares corners with 6 Na and 2 Sn. Through its 6 F, Sn shares corners with 8 Na and 2 Pd.", "The PdF₂ in the mixture lies 2 meV per atom below its usual form, which is in space group P4_2/mnm (COD 2310524).", "No moments survive from a start with parallel spins.", "The band gap is indirect, from the zone-boundary point k = (0.5, 0, 0) to the zone-boundary point k = (0.5, 0.5, 0). The least direct gap lies at the zone-boundary point k = (0.5, 0.5, 0). Here k is in the reciprocal axes of the conventional cell."]}, "run_times": {"relaxation_and_ground_state": ["The learned potential PET-MAD, first guess at the structure, which DFT may not use (12 atoms): 18 s on 4 vCPUs (AMD EPYC).", "r²SCAN single point, 3 runs (12 atoms): from 8 s (36 k-points) to 27 s (60 k-points, spin-polarised) on 4 vCPUs (Intel Xeon), summing to 62 s.", "r²SCAN single point (12 atoms, 240 k-points): 7 s on 16 vCPUs (Intel Xeon).", "r²SCAN relaxation, 2 runs (12 atoms): 7 s (60 k-points, 6 steps) and 9 s (36 k-points, 7 steps) on 16 vCPUs (Intel Xeon).", "r²SCAN single point with band energies, 2 runs (12 atoms, 60 k-points): 5 s (bands at 225 k-points) and 7 s (bands at 74 k-points) on 16 vCPUs (Intel Xeon).", "r²SCAN single point with band energies (12 atoms, 60 k-points, bands at 15 k-points): 11 s on 4 vCPUs (Intel Xeon).", "r²SCAN+SOC single point with band energies (12 atoms, 36 k-points, bands at 12 k-points): 11 s on 16 vCPUs (Intel Xeon).", "Together these used 18 vCPU-minutes."]}}